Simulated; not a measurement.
{"property": "core-level binding energies and their shifts (XPS)", "surface": "bare AlN(10-10)", "species": "AlCl3 (aluminium trichloride), after a reaction on the surface. It is split into AlCl2 (bonded to the surface's Al and N) and Cl (bonded to the surface's Al). Within the adsorbate 1 Al–Cl bond opened.", "structure_from": "r²SCAN+rVV10 in our DFT code relaxed it, after a search with a learned potential. That search was for the whole adsorbate and met this product on the way, so other products may lie lower, and the barrier to it wasn't calculated. In that functional it lies at -4.37 eV from the clean slab and the free adsorbate.", "series": ["Core levels of the products of the adsorption of the methylaluminium chlorides on bare AlN(10-10), changing the number of Cl", "Core levels of the products of the adsorption of compounds of Al on bare AlN(10-10), changing the ligands", "Core levels of the products of the adsorption of AlCl3 on the bare nonpolar faces of hexagonal semiconductors, changing the compound", "Core levels of the products of the adsorption of AlCl3 on AlN(10-10), changing how the surface is ended"], "slab": "The slab was cut from the bulk crystal, with 4 bilayers and a bare, relaxed back. The lowest 2 are held. Here its cell has 49 Al, 48 N and 3 Cl in all, on 0.93 nm², which makes 1.08 of the added species per nm².", "definition": "A binding energy is the energy that takes one electron out of that atom's core shell, with the other electrons relaxed and the nuclei held, as in the main line of an X-ray photoelectron spectrum (XPS). It counts from the clean face's vacuum level, with the substrate's own lines held where they are on the clean face, as spectra are aligned in practice. A measured spectrum counts from the sample's Fermi level, and so lies several eV lower, so it's the distances between the lines here, the substrate's included, that compare with one. A shift is this line less the other, so that a positive one is a higher binding energy. Its initial-state part is the change in the depth of the shell's Kohn–Sham level without a hole, and its final-state part is the rest, which is negative where the hole is better screened. Satellites, multiplets and vibrations are left out.", "method": "Plane-wave PAW DFT in VASP 6.6.1, in r²SCAN, HSE06 and PBEsol, all on that one structure, with a cutoff of 450 eV, real-space projectors, Gaussian smearing of 0.05 eV, the Γ point, and the Coulomb kernel cut off across the vacuum. The PAW files are Al_GW, N_GW and Cl_GW. Each energy is the difference of two self-consistent total energies, with and without the hole (ΔSCF). The hole is spherical and has no spin, and the rest of the core is frozen. The runs have no spin. The electron leaves the slab. Our own classical correction turns the thin slab, with a hole in every cell, into a thick solid with one hole. It treats the hole as a charge in a layered dielectric (after Komsa and Pasquarello, Phys. Rev. Lett. 110, 095505, 2013), whose permittivity is the slab's own answer to a field in r²SCAN. With a hole the bands' fillings are held, with few or no empty bands, so VASP's warnings of too few bands and of their order are expected. The energy is minimised until a step gains under 3 meV, or for at most 16 steps (twice, if those still gain over 30), in PBEsol from the ground state's orbitals, and then in each other functional from the last one's. That aims at the state which grows out of the ground state, though where the hole pulls an empty level down, electrons can drift into it. Charges are Bader's, from critic2, and count the hole's own. They're only a rough guide to a shift, since a hole makes its atom's basin swell, and the border between two atoms of one element moves easily. So a species' gain of Bader electrons overstates what the hole draws from the slab, most of all where its atom is bonded to the surface. A bond here is a distance within about 0.4 Å of the sum of two covalent radii.", "scale": "The calculation gives only differences, so each functional is made to match one measured line of each element, which no shift depends on: Al 2p3/2 at 72.7 eV from the Fermi level in aluminium (as given by Preobrajenski et al., 2021), with HSE06 made to match r²SCAN on AlCl3 gas instead; Cl 2p3/2 at 207.39 eV in HCl gas (as given by Beach, 1985); N 1s at 405.52 eV in NH3 gas (as given by Jana and Herbert, 2023). ", "known_errors": "Our lab check was on OH, water and small molecules on oxides, half of them on TiO₂. r²SCAN missed 14 measured shifts between two lines of one element in one sample by 0.30 eV on average, or 11% of their mean size (HSE06 by 0.31 eV and PBEsol by 0.29 eV), and by 1.1 at most, and had the right sign in 14 of the 14 of 0.2 eV or more. It missed 4 distances between lines of unlike elements by 0.34 eV on average, or 0.16% (HSE06 by 0.26 eV and PBEsol by 0.53 eV), and by 0.5 at most. That met our own marks. It had no case like this one, with such a species on this sort of substrate, so these values' errors may be larger. The scale of Al is set in a metallic crystal, and carries over to other materials less well. On such scales r²SCAN's binding energies of gases were off from measurements by -0.1 to +0.1 eV for Sn, -1.2 to -0.3 eV for Ti, -1.1 to -0.3 eV for Cr, +0.3 to +0.4 eV for Fe and +0.2 to +0.9 eV for Co (at most 0.3%), and no other element was tested. A distance between such a line and another element's has that error too, and shifts between like compounds should be surer. On the molecules by which we chose the PAW files, r²SCAN's shifts differed on average from those of all-electron PySCF, whose whole core relaxes, by 0.15 eV for Al (6%; 6 molecules; 0.09 eV in the final-state part alone), 0.09 eV for Cl (3%; 7 molecules; 0.03 eV in the final-state part alone) and 0.04 eV for N (1%; 8 molecules; 0.02 eV in the final-state part alone). In tests on a few insulators and semiconductors, a line moved by 0.03 eV on average and 0.16 at most with the holes twice as far apart, at the same coverage (21 holes, in PBEsol); by 0.03 eV on average and 0.10 at most with a thicker slab (9 holes, in PBEsol); by 0.01 eV on average and 0.08 at most with a finer k-mesh (15 holes, in PBEsol); by 0.03 eV on average and 0.13 at most with a cutoff of 600 eV and exact projectors (9 holes, in r²SCAN). Between our thin slabs of one compound, the distance of the substrate's own lines from each other varies by up to about 0.4 eV (0.7 in SrTiO₃). No shift of a surface species from a free molecule was checked against measurements, and such a one also has the error of the face's vacuum level. The lines are for this coverage, and include the field of the species in the other cells. In three PBEsol tests outside metals, a quarter of the coverage moved a line by 0.14 to 0.37 eV, or 14 to 27% of the species' change to the vacuum level. A line also depends on its structure: bonds 0.02 Å shorter moved one molecule's Hf 4f by 0.22 eV.", "substrate": {"about": "Its own lines are of a hole on one atom near the clean slab's middle, which is only 4 Å under its outermost atoms, moved by their initial-state shifts to the mean of that element's atoms there.", "binding_energy_eV": {"Al 2p3/2": {"r²SCAN": 77.53, "HSE06": 77.4, "PBEsol": 77.48}, "N 1s": {"r²SCAN": 401.11, "HSE06": 401.12, "PBEsol": 401.35}}, "electronic_permittivity_in_the_slab's_middle_in_r²SCAN": 4.3, "change_of_the_vacuum_level_from_the_clean_face's_in_r²SCAN_eV": 0.44}, "lines": [{"line": "Al 2p3/2", "atom": "Al1", "which_is": "Al in AlCl2, bonded to 2 Cl, and to 2 N and Al of the surface", "atoms_like_it_with_itself": 1, "bond_lengths_ang": {"Cl": [2.15, 2.24], "surface N": [1.89, 1.91], "surface Al": [2.44]}, "height_over_the_clean_face's_outermost_heavy_atom_ang": 1.3, "binding_energy_eV": {"r²SCAN": 79.89, "HSE06": 79.8, "PBEsol": 79.68}, "shifts": [{"from": "the substrate's own line", "eV": {"r²SCAN": 2.36, "HSE06": 2.4, "PBEsol": 2.2}, "initial-state_part_in_r²SCAN_eV": 2.2, "final-state_part_in_r²SCAN_eV": 0.16}, {"from": "free AlCl3's Al bonded to 3 Cl", "eV": {"r²SCAN": -2.75, "HSE06": -2.84, "PBEsol": -2.73}, "initial-state_part_in_r²SCAN_eV": -1.15, "final-state_part_in_r²SCAN_eV": -1.6}], "in_r²SCAN": {"bader_charge_without_and_with_the_hole_e": [2.38, 2.54], "species'_gain_of_bader_electrons_with_the_hole": 0.47, "correction_for_the_hole's_images_already_included_eV": 3.5}}, {"line": "Cl 2p3/2", "atom": "Cl2", "which_is": "Cl, bonded to 2 Al of the surface", "atoms_like_it_with_itself": 1, "bond_lengths_ang": {"surface Al": [2.34, 2.51]}, "height_over_the_clean_face's_outermost_heavy_atom_ang": 1.9, "binding_energy_eV": {"r²SCAN": 203.72, "HSE06": 203.64, "PBEsol": 203.76}, "shifts": [{"from": "free AlCl3's Cl bonded to Al", "eV": {"r²SCAN": -2.71, "HSE06": -2.79, "PBEsol": -2.69}, "initial-state_part_in_r²SCAN_eV": -1.0, "final-state_part_in_r²SCAN_eV": -1.71}], "in_r²SCAN": {"bader_charge_without_and_with_the_hole_e": [-0.85, -0.05], "species'_gain_of_bader_electrons_with_the_hole": 0.17, "correction_for_the_hole's_images_already_included_eV": 3.57}}, {"line": "Cl 2p3/2", "atom": "Cl3", "which_is": "Cl in AlCl2, bonded to Al, and to Al of the surface", "atoms_like_it_with_itself": 1, "bond_lengths_ang": {"Al": [2.24], "surface Al": [2.48]}, "height_over_the_clean_face's_outermost_heavy_atom_ang": 2.3, "binding_energy_eV": {"r²SCAN": 205.17, "HSE06": 205.09, "PBEsol": 205.14}, "shifts": [{"from": "free AlCl3's Cl bonded to Al", "eV": {"r²SCAN": -1.26, "HSE06": -1.34, "PBEsol": -1.31}, "initial-state_part_in_r²SCAN_eV": 0.38, "final-state_part_in_r²SCAN_eV": -1.64}], "in_r²SCAN": {"bader_charge_without_and_with_the_hole_e": [-0.83, -0.05], "species'_gain_of_bader_electrons_with_the_hole": 0.19, "correction_for_the_hole's_images_already_included_eV": 3.63}}, {"line": "Cl 2p3/2", "atom": "Cl4", "which_is": "Cl in AlCl2, bonded to Al", "atoms_like_it_with_itself": 1, "bond_lengths_ang": {"Al": [2.15]}, "height_over_the_clean_face's_outermost_heavy_atom_ang": 2.4, "binding_energy_eV": {"r²SCAN": 204.77, "HSE06": 204.71, "PBEsol": 204.74}, "shifts": [{"from": "free AlCl3's Cl bonded to Al", "eV": {"r²SCAN": -1.66, "HSE06": -1.72, "PBEsol": -1.7}, "initial-state_part_in_r²SCAN_eV": -0.09, "final-state_part_in_r²SCAN_eV": -1.57}], "in_r²SCAN": {"bader_charge_without_and_with_the_hole_e": [-0.82, -0.02], "species'_gain_of_bader_electrons_with_the_hole": 0.18, "correction_for_the_hole's_images_already_included_eV": 3.67}}, {"line": "Al 2p3/2", "atom": "Al5", "which_is": "surface Al bonded to 4 N, and to Al of the species", "atoms_like_it_with_itself": 1, "bond_lengths_ang": {"N": [1.81, 1.88, 1.89, 1.91], "species Al": [2.44]}, "height_over_the_clean_face's_outermost_heavy_atom_ang": -1.1, "binding_energy_eV": {"r²SCAN": 77.83, "HSE06": 77.7, "PBEsol": 77.74}, "shifts": [{"from": "the substrate's own line", "eV": {"r²SCAN": 0.29, "HSE06": 0.3, "PBEsol": 0.26}, "initial-state_part_in_r²SCAN_eV": 0.24, "final-state_part_in_r²SCAN_eV": 0.05}], "in_r²SCAN": {"bader_charge_without_and_with_the_hole_e": [2.39, 2.67], "correction_for_the_hole's_images_already_included_eV": 3.28}}, {"line": "N 1s", "atom": "N6", "which_is": "surface N bonded to 3 Al, and to Al of the species", "atoms_like_it_with_itself": 2, "bond_lengths_ang": {"Al": [1.88, 1.89, 1.91], "species Al": [1.89]}, "height_over_the_clean_face's_outermost_heavy_atom_ang": 0.0, "binding_energy_eV": {"r²SCAN": 401.47, "HSE06": 401.5, "PBEsol": 401.69}, "shifts": [{"from": "the substrate's own line", "eV": {"r²SCAN": 0.36, "HSE06": 0.38, "PBEsol": 0.33}, "initial-state_part_in_r²SCAN_eV": 0.2, "final-state_part_in_r²SCAN_eV": 0.16}], "in_r²SCAN": {"bader_charge_without_and_with_the_hole_e": [-2.39, -1.76], "range_of_the_like_atoms'_initial-state_shifts_from_this_one_eV": [0.0, 0.23], "correction_for_the_hole's_images_already_included_eV": 3.36}}, {"line": "Al 2p3/2", "atom": "Al7", "which_is": "surface Al bonded to 3 N, and to Cl of the species", "atoms_like_it_with_itself": 1, "bond_lengths_ang": {"N": [1.79, 1.86, 1.92], "species Cl": [2.51]}, "height_over_the_clean_face's_outermost_heavy_atom_ang": 0.0, "binding_energy_eV": {"r²SCAN": 78.27, "HSE06": 78.19, "PBEsol": 78.17}, "shifts": [{"from": "the substrate's own line", "eV": {"r²SCAN": 0.74, "HSE06": 0.79, "PBEsol": 0.69}, "initial-state_part_in_r²SCAN_eV": 0.63, "final-state_part_in_r²SCAN_eV": 0.11}], "in_r²SCAN": {"bader_charge_without_and_with_the_hole_e": [2.38, 2.53], "correction_for_the_hole's_images_already_included_eV": 3.33}}, {"line": "Al 2p3/2", "atom": "Al8", "which_is": "surface Al bonded to 3 N, and to Cl of the species", "atoms_like_it_with_itself": 2, "bond_lengths_ang": {"N": [1.85, 1.89, 1.91], "species Cl": [2.34]}, "height_over_the_clean_face's_outermost_heavy_atom_ang": 0.0, "binding_energy_eV": {"r²SCAN": 78.78, "HSE06": 78.68, "PBEsol": 78.64}, "shifts": [{"from": "the substrate's own line", "eV": {"r²SCAN": 1.25, "HSE06": 1.28, "PBEsol": 1.16}, "initial-state_part_in_r²SCAN_eV": 1.14, "final-state_part_in_r²SCAN_eV": 0.11}], "in_r²SCAN": {"bader_charge_without_and_with_the_hole_e": [2.4, 2.57], "range_of_the_like_atoms'_initial-state_shifts_from_this_one_eV": [0.0, 0.17], "correction_for_the_hole's_images_already_included_eV": 3.36}}], "agreement_of_the_functionals": {"shifts_whose_sign_they_agree_on": 9, "shifts_whose_sign_they_disagree_on": 0, "their_mean_span": "0.09 eV, or 6% of the shifts' mean size"}, "clean_face's_top_atoms'_binding_energies_in_r²SCAN_eV": ["N bonded to 3 Al, 0.0 Å deep: 400.17", "Al bonded to 3 N, 0.2 Å deep: 78.31", "Al bonded to 4 N, 0.8 Å deep: 77.14", "N bonded to 4 Al, 0.8 Å deep: 401.69"], "structure": {"about": "In Å, with z along the outward normal. The atoms with lines are numbered, and the rest of the species and the slab's nearest atoms follow.", "cell_ang": [[10.556, 0.0, 0.0], [-4.685, 8.773, 0.0], [0.0, 0.0, 22.0]], "atoms": ["Al1 0.00 0.00 0.00", "Cl2 -1.59 -3.51 0.58", "Cl3 1.41 -1.46 0.93", "Cl4 -0.81 1.67 1.09", "Al5 -0.30 0.39 -2.39", "N6 1.25 0.53 -1.32", "Al7 -3.18 -3.88 -1.32", "Al8 -0.56 -2.62 -1.32", "N -4.08 -2.33 -1.33", "N 0.00 -0.17 -4.08", "N -1.59 -3.81 -2.29", "N -1.17 2.05 -2.24", "Al 2.18 -1.09 -1.39", "N 1.11 -2.36 -2.18", "Al 2.44 1.83 -2.06", "N -1.21 -0.82 -1.23", "N -4.29 -5.26 -2.07", "Al -2.97 -1.10 -2.05", "Al -1.68 -0.35 -4.89", "Al 1.09 1.13 -4.88", "Al -5.73 -2.56 -2.08", "Al -5.39 3.29 -2.12", "Al 0.87 -1.85 -4.01", "Al -1.48 2.63 -4.04", "N -3.73 3.52 -1.37", "Al -2.64 4.76 -2.12", "Al -1.87 -3.26 -4.02", "Al -4.58 -4.71 -3.95", "N 2.69 1.32 -3.94", "N 3.87 -0.89 -2.12", "Al -2.88 1.99 -1.52", "Al -6.04 -5.35 -1.47"]}, "run_times": ["the ground state of a slab in VASP, in PBEsol and then r²SCAN and then HSE06, with its answer to a field (100 atoms): 461 s on 16 vCPUs (Intel Xeon).", "a core hole of a slab in VASP, in PBEsol and then r²SCAN and then HSE06, 8 runs (100 atoms): 227 to 357 s each on 16 vCPUs (AMD EPYC, Intel Xeon)."]}